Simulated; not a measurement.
{"formula": "YAg", "space_group": "Pm-3m", "property": "relaxed structure and ground state", "method": {"name": "SCAN", "program": "VASP 6.6.1", "in_general": "The crystal is relaxed with density functional theory in VASP, a plane-wave PAW code, using SCAN, a meta-GGA functional, with spin. DFT starts from a learned potential's guess (PET-MAD or PET-OMat) where that lies near the starting structure, and from the starting structure too where the guess goes far. A few collinear magnetic orders are tried wherever a moment survives, and the relaxation keeps the starting symmetry unless such an order lowers it. All this is at 0 K, for perfectly ordered crystals, without zero-point energy, spin–orbit coupling, a Hubbard U or long-range dispersion forces. VASP gives the energies, forces and stresses, and our own optimiser moves the atoms and the cell, with the stress corrected for the finite cutoff."}, "structure": {"cell": {"a": 3.607}, "sites": [["Y", "1a", 0, 0, 0], ["Ag", "1b", 0.5, 0.5, 0.5]], "relaxed_in": "SCAN", "starting_structure": "a measured one from the Crystallography Open Database", "before_relaxation": {"space_group": "Pm-3m", "cell": {"a": 3.61}, "sites": [["Y", "1a", 0, 0, 0], ["Ag", "1b", 0.5, 0.5, 0.5]]}}, "values": {"volume_Å3_per_atom": 23.47, "density_g_per_cm3": 6.96, "formation_energy_eV_per_atom": -0.409, "band_gap_eV": 0.0, "magnetic_order": "none"}, "measured": ["Measured at an unlisted temperature: a = 3.610 Å (IMD special report series 10, 303, 1964; COD 1509564). The relaxed volume is 0.2% smaller."], "notes_on_the_results": {"notes": ["Relaxed YAg: space group Pm-3m, 2 atoms in the primitive cell, 23.47 Å³ per atom, 6.96 g/cm³", "Neighbours: Y has 8 Ag at 3.12 Å and 6 Y at 3.61 Å. Ag has 8 Y at 3.12 Å and 6 Ag at 3.61 Å.", "Formation energy: −0.409 eV per atom, from hcp Y (space group P6_3/mmc, ferromagnetic in SCAN, unlike the real metal) and fcc Ag (space group Fm-3m).", "Magnetism: no moments. No lower state came from starting with parallel or opposed spins.", "Band gap (SCAN): none, so it is a metal. The density of states at the Fermi level, averaged over about 0.1 eV, is 0.54 per eV per atom."]}, "run_times": {"this_calculation": ["VASP, SCAN single point, 6 runs (light settings): from 27 s (2 atoms, 5×5×5 k-mesh, spin-polarised) to 3.6 min (4 atoms, 432 k-points, spin-polarised) on 4 vCPUs (AMD EPYC), summing to 11 min.", "The learned potential PET-OMat, finite-difference Hessian to precondition DFT's relaxation, 2 runs (2 atoms): 8 to 10 s each on 4 vCPUs (AMD EPYC).", "VASP, SCAN relaxation, 2 runs (2 atoms): 90 s (11×11×11 k-mesh, 2 steps) and 4.3 min (2,916 k-points, 3 steps) on 4 vCPUs (AMD EPYC).", "VASP, SCAN single point with band energies (2 atoms, 11×11×11 k-mesh, bands at 118 k-points): 96 s on 4 vCPUs (AMD EPYC).", "Together these used 76 vCPU-minutes."]}}